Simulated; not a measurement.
{"film": "RhAl", "face": "RhAl(110)", "precursor": "Rh(CH2CHCH2)3", "co_reactants": ["Al(CH3CH(CH2)CH3)3"], "abbreviations": {"CH3CH(CH2)CH3": "isobutyl, C4H9"}, "about": "A calculated cycle of thermal atomic layer deposition (ALD), in growth on one face of the film itself, so it says nothing of nucleation on another material. Its values are calculated, and use a measurement only where they say so. The precursor and the process may never have been tried, and volatility wasn't calculated. * marks an adsorbed species, (g) a gas and (s) a solid. Formulas show which atoms are joined, and no multiple bonds.", "caveat": "In rev-vdW-DF2's tests of this slab with Cl, CO and an adatom, a finer k-mesh than the energies' moved an energy of adsorption by up to 0.04 eV (2.3%), a wider cell (where the site was the same) by 0.009 eV (0.5%), and more held layers by 0.06 eV (3.7%), where the percentages are of those energies' mean size.", "series": ["Thermal ALD on RhAl(110) with Al(CH3CH(CH2)CH3)3, in which the metal's precursor changes", "Thermal ALD on RhAl(110) from Rh(CH2CHCH2)3, in which the co-reactant changes", "Thermal ALD from Rh(CH2CHCH2)3 and Al(CH3CH(CH2)CH3)3, in which the film or its face changes"], "conditions": "Rh(CH2CHCH2)3 at 10 Pa for 2 s, then Al(CH3CH(CH2)CH3)3 at 100 Pa for 10 s, each followed by 5 s in vacuum.", "method": {"slab": "The slab was cut from the crystal at rev-vdW-DF2's lattice (a = 2.990 Å), and is 6.4 Å thick, with its lowest 50% of atoms held and Al and Rh outermost. In rev-vdW-DF2 it had the lowest surface energy of 8 endings of 5 low-index faces that aren't polar, each in its smallest cell, at chemical potentials midway between those of the film's equilibria with its two neighbouring solids.", "dft": "Plane-wave PAW DFT in our DFT code. Each adsorbed fragment and each step was calculated alone on a slab about 11 to 14 Å wide. Learned potentials proposed poses and paths, and rev-vdW-DF2 gave the structures and the adsorbates' harmonic vibrations. r²SCAN+rVV10, optB88-vdW and RPBE are single points on those. optB88-vdW is close kin to rev-vdW-DF2, so their agreement shows little. RPBE has no dispersion, and can leave a molecule unbound on those structures, which acts as a false barrier to its landing, so its kinetics means little for bulky precursors.", "network": "The steps were listed by rule: the loss of each ligand, the scissions of small fragments, chosen transfers of H and of ligands, and the ways to volatile products. A step outside that list may be faster. A metal complex or silane that any of our cycles doses is taken only in the pose in which it lands, even where a step makes it on the face. Some have a form that is lower by 0.2 to about 2 eV, so such a step can be far too slow. A larger ligand breaks down only by the one or two routes that a rough search with the learned potential PET-MAD found easiest, and takes H in one order. That choice matters: for one Ru precursor, adding other cycles' carbon fragments cut the growth 7 to 600 times, and the precursor's own deposition thousands of times. The co-reactant by itself runs on all this cycle's steps, which depend on the precursor's ligands, so its own deposit, and whether growth counts as self-limited, can differ greatly between cycles on one face.", "rates": "Harmonic transition-state theory, on the adsorbates' own modes less a saddle's lowest, with those under 50 cm⁻¹ raised to that, and ideal gases with their full entropy. There's no tunnelling, and equivalent paths count once. Diffusion and a molecule's landing in its adsorbed state are assumed to have no barrier. An atom joins or leaves a solid, with no barrier, as a bare adatom. On a flat face a lone one usually lies well above the solid, so the last ligand may leave more easily at a real step or island. A metal atom can also do so with one of the face's O, as at a kink, and in a further run with one halogen. Either can give etching, which may or may not be real. Where DFT's layers of a compound film's own elements, or of Al or Zn, gather into islands, atoms also pass straight between those and the solids, which can speed etching as well as growth, though a step's values are a lone adatom's. Other atoms first have to leave theirs.", "simulation": "Our own mean-field rate equations, with 15 sites a nm² and nothing fitted to measurements, ran from the clean face for up to 100 cycles. Residues can go on building up for thousands, so even a growth that isn't marked as still changing may later fall, or stop. By-products never return, one with a metal, Si or B but no C or H leaves no faster than its vapour pressure in that functional allows (where it isn't also a reactant, and the calculated solids and 100 Pa of O2 can make it up; RPBE's is often many powers of ten above the others', and can give false etching), and the face keeps its structure. In a cycle, residues stay on top and block the face, and a solid that their chemical potentials favour is only noted. The precursor was also run by itself, on the steps that all its cycles on this face share, and once more with its metal's carbides, nitrides, oxides and phosphides free to grow and one atomic layer of the film within reach. Any carbon of its own can also become graphite, with no barrier, in a third such run, and in no other. In those three its own O, and its N except on a nitride, are crowded as its other fragments are. No other solid has a surface of its own, so the model can miss the growth of an oxide that ends a real window. The cycles ended sooner only where they repeated exactly, or were very slow to integrate. Any others are marked as still changing if their deposit varied by over 5% plus 0.005 atoms a nm² in the last 30, unless they swing. A swing's mean can depend on the time steps. The metal and each calculated compound of the film's two elements can grow, with no barrier to nucleation or to mixing, though a bare metal atom reaches a compound only through its pure solid, and one atomic layer of the earlier film can react in each cycle, or in the whole of a reactant's run by itself. Many windows rest on that depth. Bare foreign adatoms that are under 1e-20 a site name no solid, unless the face also holds islands of them, or bare carbon chains.", "crowding": "A fragment's binding weakens as in DFT's layers of it, or of one with the same two or more atoms other than H, and steeply beyond the densest, which a small cell can make too sharp for a large ligand. Any other, and NH3, is raised by the layer's spreading pressure times its van der Waals footprint, and if it's volatile by at most its binding. Any attraction in DFT's layers is left out, unless single atoms gather into islands. A gas with a calculated vapour pressure counts as volatile above 1e-4 Pa, a sharp switch that can itself start or stop the growth. Only this cycle's own layers lend their curves, so another cycle on this face may crowd the same fragment differently. A molecule that may lie on top of the layer takes almost no room, so one that evaporates slowly can pile up past a layer. A metal complex's saddle is raised as its reactants are, and any other by the mean of its two sides. There are no hydrogen bonds between unlike species, so NH3 and H2O are hindered too much. In 5678 of our rev-vdW-DF2 calculations of a fragment or a saddle in a layer of another, made after this rule was chosen, the mean rise was 0.52 eV, and 0.80 eV by this rule, whose mean error was 0.50 eV (77% of the rises' mean size). 40% of those layers were of O, CO, Cl or F, and 75% on pure metals. A full layer can jam, since a step's products need their whole size in it, which can give a false lack of growth. Growth can be very sensitive to those sizes: making one residue 7% smaller cut one cycle's a hundredfold, and giving fragments that differ only in H their own sizes, in place of one, moved some onsets by over 200 K, in several functionals alike. The model also assumes that H crowds only H, that bare metal atoms crowd only each other, that a co-reactant's own O, N, halogen, Si, B, Al or Zn species crowd only each other (but for O beside a halide or oxide precursor), and that all the rest crowd each other. In DFT's layers those groups do crowd each other. The assumption stands in for a real layer's defects and for reactions on top of it, so the groups' amounts can add up to more than a real face holds. One further run has a single group. Where a layer was calculated in two cells, and its lone fragment binds more strongly in the wider one than in the narrower, that gain is left out, as is any smaller repulsion."}, "checks_against_measurements": ["This model missed our pass mark against published processes (70% of each outcome right, and temperatures within 50 K, better than guessing their median and 75% in order). So did an earlier version, whose cases guided its changes. It ran at its own doses, on flat faces, and is fitted to no case, but wasn't built blind to any. Growth counted, self-limited or not, at any temperature that the paper tried, unless one foreign solid stayed favoured. The figures are rev-vdW-DF2's. Its new cases are too few for a pass. Of 6 processes that grew the metal, it grew it in 3, but all of those are just old cases with one more dose. In 6 that grew an oxide or a nitride, it grew no metal, but nothing else either. For 7 precursors, its temperatures of decomposition were a mean 219 K from the published ones (42% of the absolute temperature; +162 K with its sign), or 120 K (23%; +40 K) if their carbon can become graphite, against 85 K for guessing their median. Many of the published ones are only upper bounds, and one is disputed. On the old cases, which are no test of the changes, it grew the metal in 19 of the 24 that did (RPBE in 4, and rev-vdW-DF2 in 2 if every adsorbate crowds every other), and wrongly in 3 of the 11 that didn't. It was off by 78 K (16%; +58 K) in 18 lowest reported temperatures of growth, against 47 K for guessing, and by 267 K (50%; +255 K) in 8 of decomposition, or 126 K (24%; +37 K) with graphite, against 86 K. Temperatures outside 50 to 650 °C count as those ends, and without graphite 9 of the 15 precursors didn't decompose below 650 °C. Most of the processes that grew the metal burn the ligands of Ru, Rh or Ir, and none confirms the model's growth from a chloride, or of a silicide or an aluminide.", "Against the tabulated enthalpies of 26 whole reactions of 12 precursors (halides, carbonyls and RuO₄), for each molecule of precursor, the mean absolute error was 1.57 eV (47% of the mean size) in rev-vdW-DF2, 1.59 (47%) in r²SCAN+rVV10, 1.94 (57%) in optB88-vdW and 1.76 (52%) in RPBE. Every one was too far uphill in every method, so the methods' spread doesn't show this error. VASP repeated three of them in all but RPBE, and was a further 0.05 to 0.36 eV uphill (2% to 13% of the error). In rev-vdW-DF2, 93 differences between them of over 0.3 eV (5.1 on average) were 15% off, and 95% had the right sign. So rev-vdW-DF2 missed our pass mark (0.5 eV and 15%). For 3 that burn two precursors' ligands, the mean absolute error was 5.53 eV (8.9% of the mean size) in rev-vdW-DF2, 4.46 (7.1%) in r²SCAN+rVV10, 5.67 (9.1%) in optB88-vdW and 4.88 (7.8%) in RPBE. So rev-vdW-DF2 missed our pass mark (the same).", "Against 15 barriers of small molecules on Ru, Rh, Ir and NiAl, derived from measurements (three are those of functionals that match molecular beams, one of them RPBE), the mean absolute error was 0.41 eV (46% of the mean size) in rev-vdW-DF2, 0.50 (55%) in r²SCAN+rVV10, 0.35 (39%) in optB88-vdW and 0.16 (18%) in RPBE. On average rev-vdW-DF2 put the 7 from the gas 0.56 eV (77%) too low, the 5 splittings on the surface 0.29 eV (31%) too low and the 3 recombinations 0.28 eV (22%) too high. In rev-vdW-DF2, 29 differences between them of over 0.2 eV (0.87 on average) were 58% off, and 86% had the right sign. So rev-vdW-DF2 missed our pass mark (0.2 eV and 25%, with differences under 50% off and 85% right in sign). RPBE met it. Trends between faces are barely tested. No measured case had a halogen, a precursor or a large ligand, or was on Mo or a silicide.", "Against 9 binding energies of H, O and small molecules on Ru, Rh and Ir, derived from measurements, the mean absolute error was 0.33 eV (29% of the mean size) in rev-vdW-DF2, 0.49 (43%) in r²SCAN+rVV10, 0.33 (29%) in optB88-vdW and 0.29 (25%) in RPBE. In rev-vdW-DF2, all of them were too strong. RPBE's error is mostly that of NH₃ and two alkanes, which it binds too weakly or not at all. In rev-vdW-DF2, 7 differences between them of over 0.2 eV (0.61 on average) were 25% off, and 100% had the right sign. So rev-vdW-DF2 missed our pass mark (0.2 eV and 25%, with differences under 50% off and 85% right in sign). Trends between faces are barely tested. No measured case had a halogen, a precursor or a large ligand, or was on Mo or a compound."], "this_network": {"fragments": 49, "steps": {"with a saddle": 64, "with no saddle on their lowest proposed path": 4, "with an estimated top": 2}, "layers": 10}, "how_steps_are_given": "Each functional's list is the reaction energy and the barrier (electronic, in eV), and log10 of the rate constant per second at 200, 300 and 400 °C. All are for the bare face, and count from reactants that lie apart, so crowding changes them. A rate is the constant times each reactant's coverage, and a landing's is for one site at its dose's pressure. The bonds and the prefactor are rev-vdW-DF2's, and the prefactor goes with the electronic barrier at 300 °C. The lists of fastest steps rank only scissions, chosen transfers and desorption, and not additions or most other reverse steps, which may be faster.", "cycle": {"simulation": "rev-vdW-DF2's at 400 °C", "outcome": "the cycles deposit an excess of the co-reactant's metal, with solid C favoured; the co-reactant by itself, from the clean face, goes on depositing its own metal", "route": "A closed route for one unit of film, which doesn't run at any useful rate. It's pieced together from the commonest steps in any of that simulation's cycles, with a preference for taking up a co-reactant and for ordinary by-products.", "net": {"reaction": "Al(CH3CH(CH2)CH3)3(g) + Rh(CH2CHCH2)3(g) → RhAl(s) + 3 CH3C(CH2)CH3(g) + 3 CH2CCH2(g) + 3 H2(g)", "electronic energy, and free energy at 200, 300 and 400 °C with each gas at 1 bar, in eV": {"rev-vdW-DF2": [3.62, -2.4, -3.45, -4.5], "r²SCAN+rVV10": [4.14, -1.88, -2.93, -3.98], "optB88-vdW": [3.65, -2.37, -3.42, -4.47], "RPBE": [2.28, -3.73, -4.79, -5.84]}, "agreement": "The functionals agree on the sign at 300 °C, where they differ by up to 1.86 eV, or 51% of its mean size.", "by_other_methods": {"about": "Enthalpy at 298 K, partly from measurement. The gases and the solid's free atoms are in each method, in Gaussians, with rev-vdW-DF2's vibrations. The atoms condense by their elements' measured enthalpies of sublimation (CRC Handbook, 2000), and a compound forms from its elements in rev-vdW-DF2. It has no spin–orbit coupling, whose lowering of a heavy atom would put deposition further downhill. No rate or simulation uses it. Against the tabulated enthalpies of 12 reductions of gaseous halides and oxides by H₂, the mean absolute error was 0.46 eV (20% of the mean size) in ωB97M-V, 0.55 (23%) in ωB97M(2) and 0.35 (15%) in CCSD(T). So ωB97M-V missed our pass mark (0.5 eV and 15%). On the 26 reactions by which the slabs' methods were checked, the mean absolute error was 0.72 eV (21% of the mean size) in ωB97M-V, 0.85 (25%) in ωB97M(2) and 0.32 (9.4%) in CCSD(T). On the 3 that burn ligands, the mean absolute error was 1.68 eV (2.7% of the mean size) in ωB97M-V, 1.68 (2.7%) in ωB97M(2) and 0.32 (2.1%) in CCSD(T) (on the 1 that gave a value). No scored case had Rh or Ir.", "enthalpy_at_25_°C_eV": {"CCSD(T)": 3.14, "ωB97M-V": 2.71, "ωB97M(2)": 3.63}}}, "doses": [{"dose": "Rh(CH2CHCH2)3", "sum": "Rh(CH2CHCH2)3(g) + Al* → RhAl(s) + 3 CH2CCH2(g) + 3/2 H2(g)", "steps": [{"step": "Rh(CH2CHCH2)3(g) → Rh(CH2CHCH2)3*", "rev-vdW-DF2": [-0.8, 0.0, 3.7, 3.7, 3.7], "r²SCAN+rVV10": [-1.04, 0.0, 3.7, 3.7, 3.7], "optB88-vdW": [-0.82, 0.0, 3.7, 3.7, 3.7], "RPBE": [0.41, 0.41, -5.4, -4.5, -3.8]}, {"step": "Rh(CH2CHCH2)3* → Rh(CH2CHCH2)2(CH2CHCH)* + H*", "rev-vdW-DF2": [-1.66, 0.57, 8.0, 8.9, 9.5], "r²SCAN+rVV10": [-1.82, 0.59, 7.7, 8.6, 9.3], "optB88-vdW": [-1.44, 0.61, 7.6, 8.5, 9.2], "RPBE": [-0.46, 0.71, 6.4, 7.6, 8.4], "bonds_at_the_saddle": "C–H 1.62 Å", "log10_prefactor": 13.9}, {"step": "Rh(CH2CHCH2)2(CH2CHCH)* → Rh(CH2CHCH2)2* + CH2CHCH*", "rev-vdW-DF2": [-0.23, 0.5, 9.0, 9.9, 10.5], "r²SCAN+rVV10": [-0.38, 0.36, 10.5, 11.1, 11.6], "optB88-vdW": [-0.2, 0.48, 9.3, 10.1, 10.7], "RPBE": [-0.38, 0.4, 10.2, 10.9, 11.3], "bonds_at_the_saddle": "Rh–C 2.98 Å", "log10_prefactor": 14.3}, {"step": "Rh(CH2CHCH2)2* → Rh(CH2CHCH2)(CH2CHCH)* + H*", "rev-vdW-DF2": [-0.48, 0.44, 9.4, 10.1, 10.6], "r²SCAN+rVV10": [-0.5, 0.44, 9.3, 10.0, 10.5], "optB88-vdW": [-0.47, 0.46, 9.1, 9.8, 10.3], "RPBE": [-0.55, 0.36, 10.1, 10.7, 11.1], "bonds_at_the_saddle": "C–H 1.56 Å", "log10_prefactor": 13.9}, {"step": "Rh(CH2CHCH2)(CH2CHCH)* → Rh(CH2CHCH2)* + CH2CHCH*", "note": "Its lowest proposed path had no saddle. Any further barrier is the height of a pose on that path over the lowest one.", "rev-vdW-DF2": [1.11, 1.5, 3.5, 5.0], "r²SCAN+rVV10": [1.1, 1.12, 1.7, 3.7, 5.2], "optB88-vdW": [1.07, 1.11, 1.9, 3.8, 5.2], "RPBE": [0.91, 1.01, 2.9, 4.7, 6.0], "log10_prefactor": 13.6}, {"step": "Rh(CH2CHCH2)* → Rh(CH2CHCH)* + H*", "rev-vdW-DF2": [0.13, 0.71, 6.4, 7.5, 8.2], "r²SCAN+rVV10": [0.11, 0.67, 6.8, 7.8, 8.5], "optB88-vdW": [0.28, 0.87, 4.7, 6.1, 7.0], "RPBE": [0.54, 1.02, 3.1, 4.7, 5.8], "bonds_at_the_saddle": "C–H 1.68 Å", "log10_prefactor": 13.7}, {"step": "Rh(CH2CHCH)* → Rh* + CH2CHCH*", "rev-vdW-DF2": [0.7, 0.94, 3.5, 5.2, 6.5], "r²SCAN+rVV10": [0.66, 0.96, 3.3, 5.1, 6.3], "optB88-vdW": [0.64, 0.87, 4.3, 5.9, 7.0], "RPBE": [0.62, 0.9, 4.0, 5.6, 6.8], "bonds_at_the_saddle": "Rh–C 2.92 Å", "log10_prefactor": 13.5}, {"step": "CH2CHCH* → CH2CCH* + H*", "times": "3", "rev-vdW-DF2": [-0.43, 0.82, 5.6, 6.9, 7.9], "r²SCAN+rVV10": [-0.51, 0.85, 5.4, 6.7, 7.6], "optB88-vdW": [-0.33, 0.89, 4.9, 6.3, 7.3], "RPBE": [-0.35, 0.94, 4.4, 5.9, 7.0], "bonds_at_the_saddle": "C–H 1.49 Å", "log10_prefactor": 14.1}, {"step": "CH2CCH* + H* → CH2CCH2*", "times": "3", "rev-vdW-DF2": [0.29, 1.09, 1.7, 3.8, 5.3], "r²SCAN+rVV10": [0.46, 1.22, 0.4, 2.7, 4.3], "optB88-vdW": [0.14, 1.07, 1.9, 3.9, 5.4], "RPBE": [0.25, 1.01, 2.5, 4.5, 5.8], "bonds_at_the_saddle": "C–H 1.62 Å", "log10_prefactor": 13.4}, {"step": "CH2CCH2* → CH2CCH2(g)", "times": "3", "rev-vdW-DF2": [1.63, 1.63, 1.0, 3.8, 5.8], "r²SCAN+rVV10": [1.8, 1.8, -0.9, 2.3, 4.5], "optB88-vdW": [1.57, 1.57, 1.6, 4.3, 6.3], "RPBE": [0.65, 0.65, 11.4, 12.5, 13.1], "log10_prefactor": 18.2}, {"step": "2 H* → H2*", "times": "3/2", "rev-vdW-DF2": [0.47, 0.48, 7.8, 8.9, 9.7], "r²SCAN+rVV10": [0.49, 0.49, 7.6, 8.8, 9.6], "optB88-vdW": [0.45, 0.48, 8.0, 9.1, 9.9], "RPBE": [0.43, 0.45, 8.3, 9.3, 10.0], "bonds_at_the_saddle": "H–H 1.18 Å", "log10_prefactor": 13.2}, {"step": "H2* → H2(g)", "times": "3/2", "rev-vdW-DF2": [0.52, 0.52, 9.4, 10.3, 10.9], "r²SCAN+rVV10": [0.71, 0.71, 7.3, 8.5, 9.4], "optB88-vdW": [0.41, 0.41, 10.5, 11.2, 11.6], "RPBE": [0.3, 0.3, 11.7, 12.1, 12.5], "log10_prefactor": 14.8}, {"step": "Rh* → Rh(s)", "reaction_energy_eV": {"rev-vdW-DF2": -1.04, "r²SCAN+rVV10": -1.07, "optB88-vdW": -0.93, "RPBE": -0.76}}, {"step": "Rh(s) + Al* → RhAl(s)", "reaction_energy_eV": {"rev-vdW-DF2": -1.54, "r²SCAN+rVV10": -1.76, "optB88-vdW": -1.51, "RPBE": -1.76}}]}, {"dose": "Al(CH3CH(CH2)CH3)3", "sum": "Al(CH3CH(CH2)CH3)3(g) → Al* + 3 CH3C(CH2)CH3(g) + 3/2 H2(g)", "steps": [{"step": "Al(CH3CH(CH2)CH3)3(g) → Al(CH3CH(CH2)CH3)3*", "rev-vdW-DF2": [-1.73, 0.0, 4.8, 4.7, 4.7], "r²SCAN+rVV10": [-2.06, 0.0, 4.8, 4.7, 4.7], "optB88-vdW": [-1.77, 0.0, 4.8, 4.7, 4.7], "RPBE": [0.54, 0.54, -6.9, -5.9, -5.1]}, {"step": "Al(CH3CH(CH2)CH3)3* → Al(CH3CH(CH2)CH3)2* + CH3CH(CH2)CH3*", "note": "Its lowest proposed path had no saddle. Any further barrier is the height of a pose on that path over the lowest one.", "rev-vdW-DF2": [-0.66, 0.0, 13.0, 13.1, 13.1], "r²SCAN+rVV10": [-0.63, 0.0, 13.0, 13.1, 13.1], "optB88-vdW": [-0.67, 0.0, 13.0, 13.1, 13.1], "RPBE": [-0.79, 0.0, 13.0, 13.1, 13.1], "log10_prefactor": 13.1}, {"step": "Al(CH3CH(CH2)CH3)2* → Al(CH3CH(CH2)CH3)* + CH3CH(CH2)CH3*", "rev-vdW-DF2": [0.01, 0.39, 8.2, 9.0, 9.5], "r²SCAN+rVV10": [0.01, 0.38, 8.4, 9.1, 9.6], "optB88-vdW": [0.12, 0.46, 7.5, 8.4, 9.0], "RPBE": [-0.33, 0.3, 9.2, 9.8, 10.2], "bonds_at_the_saddle": "Al–C 2.69 Å", "log10_prefactor": 12.4}, {"step": "Al(CH3CH(CH2)CH3)* → Al* + CH3CH(CH2)CH3*", "rev-vdW-DF2": [0.83, 1.38, -2.0, 0.5, 2.2], "r²SCAN+rVV10": [0.92, 1.47, -3.0, -0.3, 1.5], "optB88-vdW": [0.89, 1.41, -2.3, 0.2, 2.0], "RPBE": [1.3, 1.87, -7.1, -3.8, -1.4], "bonds_at_the_saddle": "Al–C 2.64 Å", "log10_prefactor": 12.6}, {"step": "CH3CH(CH2)CH3* → CH3C(CH2)CH3* + H*", "times": "3", "rev-vdW-DF2": [-0.41, 0.45, 8.9, 9.6, 10.0], "r²SCAN+rVV10": [-0.52, 0.41, 9.3, 9.9, 10.3], "optB88-vdW": [-0.32, 0.54, 7.9, 8.7, 9.3], "RPBE": [-0.17, 0.62, 7.1, 8.1, 8.8], "bonds_at_the_saddle": "C–H 1.39 Å", "log10_prefactor": 13.5}, {"step": "CH3C(CH2)CH3* → CH3C(CH2)CH3(g)", "times": "3", "rev-vdW-DF2": [0.93, 0.93, 8.1, 9.6, 10.7], "r²SCAN+rVV10": [1.1, 1.1, 6.3, 8.1, 9.5], "optB88-vdW": [0.89, 0.89, 8.5, 10.0, 11.0], "RPBE": [-0.1, 0.0, 13.0, 13.1, 13.1], "log10_prefactor": 17.8}, {"step": "2 H* → H2*", "times": "3/2", "values": "as above"}, {"step": "H2* → H2(g)", "times": "3/2", "values": "as above"}]}]}, "competing_reactions": {"fastest_steps_of_each_reactant_and_ligand": {"Rh(CH2CHCH2)3*": [{"step": "Rh(CH2CHCH2)3* → Rh(CH2CHCH2)3(g)", "rev-vdW-DF2": [0.8, 0.8, 9.3, 10.7, 11.6], "r²SCAN+rVV10": [1.04, 1.04, 6.7, 8.6, 9.8], "optB88-vdW": [0.82, 0.82, 9.2, 10.6, 11.5], "RPBE": [-0.41, 0.0, 13.0, 13.1, 13.1], "log10_prefactor": 17.7}, {"step": "Rh(CH2CHCH2)3* → Rh(CH2CHCH2)2(CH2CHCH)* + H*", "values": "as above"}, {"step": "Rh(CH2CHCH2)3* → Rh(CH2CHCH2)2* + CH2CHCH2*", "note": "Its top isn't a converged saddle, but is held where a learned potential's was.", "rev-vdW-DF2": [-2.44, 0.78, 5.4, 6.7, 7.6], "r²SCAN+rVV10": [-2.65, 0.84, 4.7, 6.2, 7.2], "optB88-vdW": [-2.25, 0.78, 5.4, 6.7, 7.7], "RPBE": [-1.52, 0.87, 4.4, 5.9, 7.0], "log10_prefactor": 13.6}], "Al(CH3CH(CH2)CH3)3*": [{"step": "Al(CH3CH(CH2)CH3)3* → Al(CH3CH(CH2)CH3)2* + CH3CH(CH2)CH3*", "values": "as above"}, {"step": "Al(CH3CH(CH2)CH3)3* → Al(CH3CH(CH2)CH3)3(g)", "rev-vdW-DF2": [1.73, 1.73, 0.5, 3.8, 6.0], "r²SCAN+rVV10": [2.06, 2.06, -3.0, 0.8, 3.5], "optB88-vdW": [1.77, 1.77, 0.0, 3.4, 5.7], "RPBE": [-0.54, 0.0, 13.0, 13.1, 13.1], "log10_prefactor": 18.9}], "CH2CHCH2*": [{"step": "CH2CHCH2* → CH2CHCH* + H*", "rev-vdW-DF2": [0.54, 1.05, 3.1, 4.8, 6.0], "r²SCAN+rVV10": [0.45, 1.0, 3.7, 5.3, 6.4], "optB88-vdW": [0.61, 1.13, 2.3, 4.1, 5.4], "RPBE": [0.67, 1.18, 1.8, 3.7, 5.1], "bonds_at_the_saddle": "C–H 1.65 Å", "log10_prefactor": 14.1}], "CH3CH(CH2)CH3*": [{"step": "CH3CH(CH2)CH3* → CH3C(CH2)CH3* + H*", "values": "as above"}]}, "the_precursor_alone": {"about": "One dose and purge of the precursor on the clean face at 400 °C, in rev-vdW-DF2's simulation.", "gases_given_off_less_taken_up_per_nm2": {"H2(g)": 6.4, "Rh(CH2CHCH2)3(g)": -0.98, "C2H2(g)": 0.15}, "left_on_each_nm2": {"C2*": 3.5, "CH2CCH*": 0.52, "Rh*": 0.42}, "one_of_its_routes": "Rh(CH2CHCH2)3(g) → Rh(s) + 3 CH2CCH* + 3 H2(g)", "steps": [{"step": "Rh(CH2CHCH2)3(g) → Rh(CH2CHCH2)3*", "values": "as above"}, {"step": "Rh(CH2CHCH2)3* → Rh(CH2CHCH2)2(CH2CHCH)* + H*", "values": "as above"}, {"step": "Rh(CH2CHCH2)2(CH2CHCH)* → Rh(CH2CHCH2)2* + CH2CHCH*", "values": "as above"}, {"step": "Rh(CH2CHCH2)2* → Rh(CH2CHCH2)(CH2CHCH)* + H*", "values": "as above"}, {"step": "Rh(CH2CHCH2)(CH2CHCH)* → Rh(CH2CHCH2)* + CH2CHCH*", "values": "as above"}, {"step": "Rh(CH2CHCH2)* → Rh(CH2CHCH)* + H*", "values": "as above"}, {"step": "Rh(CH2CHCH)* → Rh* + CH2CHCH*", "values": "as above"}, {"step": "CH2CHCH* → CH2CCH* + H*", "times": "3", "values": "as above"}, {"step": "2 H* → H2*", "times": "3", "values": "as above"}, {"step": "H2* → H2(g)", "times": "3", "values": "as above"}, {"step": "Rh* → Rh(s)", "values": "as above"}]}, "by_thermodynamics": {"about": "Each reactant's most favourable overall reaction by itself or with the film, whatever its rate, among the calculated solids and this network's gases, by rev-vdW-DF2's free energy at 300 °C.", "Rh(CH2CHCH2)3": {"reaction": "Rh(CH2CHCH2)3(g) → Rh(s) + 21/4 C(s) + 15/4 CH4(g)", "electronic energy, and free energy at 200, 300 and 400 °C with each gas at 1 bar, in eV": {"rev-vdW-DF2": [-5.27, -6.95, -7.27, -7.58], "r²SCAN+rVV10": [-5.4, -7.09, -7.41, -7.71], "optB88-vdW": [-5.31, -6.99, -7.31, -7.62], "RPBE": [-4.77, -6.46, -6.78, -7.08]}, "agreement": "The functionals agree on the sign at 300 °C, where they differ by up to 0.63 eV, or 9% of its mean size."}, "Al(CH3CH(CH2)CH3)3": {"reaction": "Al(CH3CH(CH2)CH3)3(g) → 1/4 Al4C3(s) + 9/2 C(s) + 27/4 CH4(g)", "electronic energy, and free energy at 200, 300 and 400 °C with each gas at 1 bar, in eV": {"rev-vdW-DF2": [-2.94, -6.81, -7.52, -8.21], "r²SCAN+rVV10": [-3.08, -6.95, -7.65, -8.34], "optB88-vdW": [-2.96, -6.83, -7.54, -8.23], "RPBE": [-3.07, -6.94, -7.64, -8.34]}, "agreement": "The functionals agree on the sign at 300 °C, where they differ by up to 0.13 eV, or 2% of its mean size."}}, "decomposition_in_the_gas": {"method": "Single points in Gaussian bases in our DFT code, on PBE0-D3(BJ) structures, for the single steps that a search with the learned potential OrbMol-v2 found likeliest. Saddles have transition-state theory's rates, and bonds that break without one a ceiling, from rejoining at every collision. The rates are for 10 Pa of the vapour in 100 Pa of N2, and are forward ones alone, so less is lost where the products rejoin. Surfaces, chains and routes of several steps aren't counted, and can be far faster. Against 5 measured rates of silanes' and aluminium alkyls' eliminations at high pressure, the rates were off by a mean factor of 18.1 in ωB97M-V, 19.8 in PBE0-D3(BJ) and 86.0 in r²SCAN-D4. As free-energy barriers, in ωB97M-V, 8 differences between them of over 0.2 eV (0.68 on average) were 29% off, and 100% had the right sign. So ωB97M-V missed our pass mark (tenfold, with differences under 50% off and 85% right in sign). No transition metal's rate was checked, nor the slowing at low pressure. These rates aren't in the simulation.", "Rh(CH2CHCH2)3": {"fastest_at_400_°C": "Rh(CH2CHCH2)3 → Rh(CH2CHCH2)2 + CH2CHCH2", "doubts": ["Some of these results are doubtful; see the notes after them."], "log10 of a ceiling on the calculated channels' forward rate per second at 200, 300 and 400 °C": {"ωB97M-V": [-1.8, 1.6, 3.9], "PBE0-D3(BJ)": [-2.3, 1.6, 4.2], "r²SCAN-D4": [-3.0, 1.0, 3.7], "ωB97M(2)": [-7.4, -2.7, 0.6], "CCSD(T)": [-5.3, -1.0, 2.1]}, "notes_on_the_results": {"doubts": ["The total lacks Rh(CH2CHCH2)3 → RhH(CH2CHCH2)2 + CH2CCH2, which has no rate but may be faster.", "ωB97M-V's energy of Rh(CH2CHCH2)3 → Rh(CH2CHCH2)2 + CH2CHCH2 is 34 kJ/mol below CCSD(T)'s 261 (both electronic), so the main value is unsure.", "The energy of Rh(CH2CHCH2)3 → Rh(CH2CHCH2)2 + CH2CHCH2 by ωB97M(2) lies 51 kJ/mol outside the other functionals' 221 to 227 (all electronic). Either side may be wrong."]}}, "Al(CH3CH(CH2)CH3)3": {"fastest_at_400_°C": "Al(CH3CH(CH2)CH3)3 → AlH(CH3CH(CH2)CH3)2 + CH3C(CH2)CH3", "doubts": ["Some of these results are doubtful; see the notes after them."], "log10 of the calculated channels' forward rate per second at 200, 300 and 400 °C": {"ωB97M-V": [1.4, 3.6, 5.1], "PBE0-D3(BJ)": [2.2, 4.3, 5.7], "r²SCAN-D4": [3.6, 5.4, 6.4], "ωB97M(2)": [1.1, 3.3, 4.9], "CCSD(T)": [1.1, 3.3, 4.9]}, "notes_on_the_results": {"doubts": ["This molecule is one of the check's. At 140 °C and high pressure, ωB97M-V's rate for single molecules is 280 times too fast."]}}}}, "simulated_growth": {"about": "Simulated every 25 °C. Growth is the metal's atoms a nm² in the last cycle, and counts from 0.15. It's unlimited, as in chemical vapour deposition, if it's over 30 or if a dose of the precursor by itself still deposits over a quarter as much after 200 to 1,900 s of it, on the shared steps, which lack any traps or routes that this cycle's add. That deposit may then still be changing, by tenfold or more. What one reactant deposits otherwise is named at about that share, and etching is a net loss of the metal. Such rates assume an endless supply of gas. Self-limited growth needn't be saturated, since the cycle may clear the residues that stop a reactant by itself. A window is where growth is self-limited, the metal's share of the deposit is within 9 at.% of the film's, the precursor doesn't go on depositing with its residues, and no foreign solid is named. One is named only if it's favoured at the end of every dose (in unlimited growth, of the precursor's), among the elements and the incomplete set of compounds, nearly all binary, that were calculated. The face also has to hold over one atom a nm² of each of its foreign elements, even if only in whole ligands, so a solid may be favoured within a window too. Of several, the one that gains most for each of its atoms is named, though another may be more stable. All four functionals put every checked deposition from a halide, a carbonyl or RuO4 too far uphill, by about half of its enthalpy's mean size, so a lack of growth, or etching, may be false even where they agree.", "doubt": "The precursor's carbon has no sink in the model's main runs, so any that stays shuts the face, and limits the growth by assumption. A lack of deposition by the precursor alone, or a window's upper end, is therefore no sign that it's stable. In the other limit, if its carbon can also become graphite with no barrier, which may be too easy, the precursor alone first goes on depositing at 325 °C in rev-vdW-DF2. Only bare C atoms and chains become graphite, so any other fragments can jam the face, and delay that by over 100 K.", "rev-vdW-DF2": {"outcomes": {"50 to 175 °C": "no growth of RhAl, with solid C favoured", "200 °C": "no growth of RhAl, with solid C favoured; the co-reactant by itself, from the clean face, goes on depositing its own metal", "225 to 650 °C": "the cycles deposit an excess of the co-reactant's metal, with solid C favoured; the co-reactant by itself, from the clean face, goes on depositing its own metal"}, "°C": [100, 150, 200, 250, 300, 350, 400], "Rh in a cycle": [0, 0, 0.025, 0, 0, 0, 0.005], "Al in a cycle": [0, 0.017, 0.36, 7.8, 91, 440, 1500], "Rh from the precursor alone, with no sink for its carbon": [0, 0, 0, 0, 0, 0, 0], "Rh from the precursor alone, if its residues can form solids, and its carbon graphite, with no barrier": [0, 0, 0, 0, 0.087, 2.4, 26], "atoms from Al(CH3CH(CH2)CH3)3 alone, in one dose after a long exposure of the clean face": [0, 0, 0.36, 7.9, 94, 460, 1500], "still_changing_in_the_last_cycle": "200 to 225 °C", "C left in broken ligands by its first dose": [7.3, 7.8, 9.5, 11, 11, 9.7, 8.5], "at_200_°C_where_the_cycles_give_no_growth": {"left_on_each_nm2": {"Al*": 16, "CH2CCH*": 3.3, "Al(CH3CH(CH2)CH3)*": 3.2, "C2*": 0.51}, "most_limiting_step": "CH2CCH2* → CH2CCH2(g), in the dose and purge of Al(CH3CH(CH2)CH3)3. Its barrier on the bare face is 1.63 eV. Made ten times faster both ways, it raises the growth a few cycles later from 0.025 to 0.078, the most of 20 tried that pile up no residue. Over the last 20 of 200 more cycles the mean growth is 0.049 with that haste, and 0.022 without."}}, "r²SCAN+rVV10": {"outcomes": {"50 to 100 °C": "no growth of RhAl", "125 to 200 °C": "no growth of RhAl, with solid C favoured", "225 to 250 °C": "no growth of RhAl, with solid C favoured; the co-reactant by itself, from the clean face, goes on depositing its own metal", "275 to 650 °C": "the cycles deposit an excess of the co-reactant's metal, with solid C favoured; the co-reactant by itself, from the clean face, goes on depositing its own metal"}, "°C": [100, 150, 200, 250, 300, 350, 400], "Rh in a cycle": [0, 0, 0, 0.011, 0, 0, 0.0067], "Al in a cycle": [0, 0, 0, 1.0, 15, 150, 820], "Rh from the precursor alone, with no sink for its carbon": [0, 0, 0, 0, 0, 0, 0], "Rh from the precursor alone, if its residues can form solids, and its carbon graphite, with no barrier": [0, 0, 0, 0, 0, 0, 1.3], "atoms from Al(CH3CH(CH2)CH3)3 alone, in one dose after a long exposure of the clean face": [0, 0, 0, 1.0, 15, 150, 830], "still_changing_in_the_last_cycle": "200 to 225 °C", "C left in broken ligands by its first dose": [7.3, 7.4, 7.6, 8.2, 10, 12, 11], "at_250_°C_where_the_cycles_give_no_growth": {"left_on_each_nm2": {"Al*": 16, "CH2CCH*": 3.5, "Al(CH3CH(CH2)CH3)*": 3.2, "C2*": 0.43}, "most_limiting_step": "CH2CCH2* → CH2CCH2(g), in the dose and purge of Rh(CH2CHCH2)3. Its barrier on the bare face is 1.80 eV. Made ten times faster both ways, it raises the growth a few cycles later from 0.011 to 0.057, the most of 21 tried that pile up no residue. Over the last 20 of 200 more cycles the mean growth is 0.039 with that haste, and 0.01 without."}}, "optB88-vdW": {"outcomes": {"50 to 175 °C": "no growth of RhAl, with solid C favoured", "200 to 225 °C": "no growth of RhAl, with solid C favoured; the co-reactant by itself, from the clean face, goes on depositing its own metal", "250 to 650 °C": "the cycles deposit an excess of the co-reactant's metal, with solid C favoured; the co-reactant by itself, from the clean face, goes on depositing its own metal"}, "°C": [100, 150, 200, 250, 300, 350, 400], "Rh in a cycle": [0, 0, 0.0068, 0, 0, 0.0055, 0.0075], "Al in a cycle": [0, 0.0071, 0.17, 3.2, 46, 240, 810], "Rh from the precursor alone, with no sink for its carbon": [0, 0, 0, 0, 0, 0, 0], "Rh from the precursor alone, if its residues can form solids, and its carbon graphite, with no barrier": [0, 0, 0, 0, 0.39, 9.0, 45], "atoms from Al(CH3CH(CH2)CH3)3 alone, in one dose after a long exposure of the clean face": [0, 0, 0.17, 3.9, 51, 270, 850], "still_changing_in_the_last_cycle": "150 and 200 °C", "C left in broken ligands by its first dose": [6.6, 8.2, 9.3, 11, 9.4, 8.7, 8.1], "at_225_°C_where_the_cycles_give_no_growth": {"left_on_each_nm2": {"Al*": 16, "C2*": 4.0, "Al(CH3CH(CH2)CH3)*": 3.2}, "most_limiting_step": "C2H2* → C2H2(g), in the dose and purge of Al(CH3CH(CH2)CH3)3. Its barrier on the bare face is 2.25 eV. Made ten times faster both ways, it raises the growth a few cycles later from 0.00042 to 0.0011, the most of 23 tried that pile up no residue. Over the last 20 of 200 more cycles the mean growth is 0.0012 with that haste, and 0.00042 without."}}, "RPBE": {"outcomes": {"50 to 650 °C": "no growth of RhAl"}, "°C": [100, 150, 200, 250, 300, 350, 400], "Rh in a cycle": [0, 0, 0, 0, 0, 0, 0], "Al in a cycle": [0, 0, 0, 0, 0, 0, 0], "Rh from the precursor alone, with no sink for its carbon": [0, 0, 0, 0, 0, 0, 0], "Rh from the precursor alone, if its residues can form solids, and its carbon graphite, with no barrier": [0, 0, 0, 0, 0, 0, 0], "C left in broken ligands by its first dose": [0, 0, 0, 0, 0, 0, 0], "at_400_°C_where_the_cycles_give_no_growth": {"left_on_each_nm2": {}, "most_limiting_step": "Rh(CH2CHCH2)3* → Rh(CH2CHCH2)2(CH2CHCH)* + H*, in the dose and purge of Rh(CH2CHCH2)3. Its barrier on the bare face is 0.71 eV. Made ten times faster both ways, it raises the growth a few cycles later from 7.5e-08 to 7.2e-07, the most of 28 tried that pile up no residue. Over the last 20 of 200 more cycles the mean growth is 7.2e-07 with that haste, and 7.5e-08 without."}}, "rev-vdW-DF2, if every adsorbate crowds every other": {"50 to 650 °C": "no growth of RhAl, with solid C favoured"}}, "one_simulated_cycle": {"about": "Cycle 5 of rev-vdW-DF2's simulation at 400 °C, on each nm². Only the largest amounts are given.", "doses": [{"dose": "Rh(CH2CHCH2)3", "gases_given_off_less_taken_up": {"H2(g)": 0.036, "CH3C(CH2)CH3(g)": 0.008}, "left_after_its_purge": {"Al*": 16, "C2*": 4.0, "Al(CH3CH(CH2)CH3)*": 2.1}, "change_in_solids": {}}, {"dose": "Al(CH3CH(CH2)CH3)3", "gases_given_off_less_taken_up": {"CH3C(CH2)CH3(g)": 4400, "H2(g)": 2200, "Al(CH3CH(CH2)CH3)3(g)": -1500, "CH3CH(CH3)CH3(g)": 0.45, "CH2CCH2(g)": 0.41, "C2H2(g)": 0.29, "CH3CCH(g)": 0.14}, "left_after_its_purge": {"Al*": 16, "C2*": 4.0, "Al(CH3CH(CH2)CH3)*": 2.1}, "change_in_solids": {"Al(s)": 1500}}]}, "simulated_window_up_to_400_°C": {"rev-vdW-DF2": "none", "r²SCAN+rVV10": "none", "optB88-vdW": "none", "RPBE": "none", "agreement": "No functional has one.", "rev-vdW-DF2, if every adsorbate crowds every other": "none"}}